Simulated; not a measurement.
{"formula": "RbSbS2", "space_group": "P-1", "property": "relaxed structure and formation energy", "method": {"name": "r²SCAN+rVV10", "program": "dft", "known_error": "On compounds with a large volume per atom in our tests, it missed measured formation enthalpies by 0.06 eV per atom and volumes by 1.7% on average. Its competing phases and elements may have used any of our builds. Put on one zero, their energies agreed within 0.13 meV per atom in nine of ten, but about one magnetic run in fifty ended in another state."}, "notes": ["The values with spin–orbit coupling rest on a further run, with no atom moved. All the others leave it out.", "The hull is built from a list of measured and predicted phases of these elements, in the same method. Most of those were relaxed by a learned potential and then loosely by DFT, which in a few left the potential's cell as it was.", "A label such as Rb1 counts that element's sites, in the structure's order.", "The formation energy is relative to bcc Rb, rhombohedral Sb and orthorhombic S₈.", "The gap in r²SCAN+rVV10 is typically 20 to 30% too narrow, by our tests."], "structure": {"cell": {"a": 6.449, "b": 6.466, "c": 12.098, "alpha": 101.12, "beta": 99.45, "gamma": 103.98}, "sites": [["Rb", "2i", 0.1703, 0.436, 0.3467], ["Rb", "2i", 0.2116, 0.8905, 0.078], ["Sb", "2i", 0.2848, 0.9875, 0.5871], ["Sb", "2i", 0.3054, 0.4164, 0.8462], ["S", "2i", 0.2614, 0.0236, 0.8179], ["S", "2i", 0.2918, 0.3752, 0.6239], ["S", "2i", 0.3053, 0.4224, 0.0921], ["S", "2i", 0.328, 0.983, 0.3666]], "relaxed_in": "r²SCAN+rVV10", "before_relaxation": {"source": "a measured one from the Crystallography Open Database", "space_group": "P1", "cell": {"a": 6.473, "b": 6.473, "c": 12.147, "alpha": 99.39, "beta": 101.23, "gamma": 104.04}, "sites": [["Rb", "1a", 0, 0, 0], ["Rb", "1a", 0.131, 0.662, 0.307], ["Rb", "1a", 0.452, 0.042, 0.727], ["Rb", "1a", 0.67, 0.617, 0.571], ["Sb", "1a", 0.143, 0.513, 0.808], ["Sb", "1a", 0.566, 0.107, 0.242], ["Sb", "1a", 0.588, 0.533, 0.068], ["Sb", "1a", 0.975, 0.134, 0.495], ["S", "1a", 0.143, 0.521, 0.565], ["S", "1a", 0.182, 0.527, 0.028], ["S", "1a", 0.536, 0.548, 0.833], ["S", "1a", 0.554, 0.171, 0.024], ["S", "1a", 0.587, 0.508, 0.287], ["S", "1a", 0.591, 0.08, 0.467], ["S", "1a", 0.928, 0.114, 0.275], ["S", "1a", 0.99, 0.13, 0.751]]}}, "values": {"formation_energy_eV_per_atom": -0.873, "energy_above_hull_meV_per_atom": 0, "cohesive_energy_eV_per_atom": 3.32, "band_gap_eV": 2.14, "gap_is_direct": false, "least_direct_gap_eV": 2.22, "density_g_per_cm3": 3.85, "volume_Å3_per_atom": 29.28, "magnetic_order": "none", "formation_energy_with_spin_orbit_eV_per_atom": -0.868, "band_gap_with_spin_orbit_eV": 2.12, "least_direct_gap_with_spin_orbit_eV": 2.2, "dimensions_of_bonding": 3, "is_polar": false, "nearest_neighbours_Å": {"Sb–S": 2.4, "Rb–S": 3.26}, "neighbours": {"Rb1 and Rb2": "7 S at 3.26 to 3.61 Å", "Sb1": "4 S at 2.42 to 2.79 Å [SbS₄, with angles of 86 to 176°]", "Sb2": "4 S (3 at 2.40 to 2.64 and 1 at 2.97 Å) [SbS₄, with angles of 86 to 175°]", "S1 and S3": "2 Sb (1 at 2.40 to 2.44 and 1 at 2.79 to 2.97 Å) and 4 Rb at 3.26 to 3.61 Å", "S2": "2 Sb at 2.45 and 2.64 Å (94° apart) and 3 Rb (1 at 3.32, 1 at 3.44 and 1 at 3.53 Å)", "S4": "2 Sb at 2.42 and 2.72 Å (93° apart) and 3 Rb (1 at 3.35, 1 at 3.36 and 1 at 3.38 Å)"}, "shortest_distances_of_other_pairs_Å": {"Sb–Sb": 3.72, "Rb–Rb": 3.77, "Rb–Sb": 3.8}, "lowest_mixture_of_other_formulas": [{"formula": "Rb2Sb4S7", "space_group": "C2/c", "share_of_atoms": 0.65, "formation_energy_eV_per_atom": -0.67, "structure_is_by_analogy": true}, {"formula": "Rb3SbS3", "space_group": "P2_13", "share_of_atoms": 0.35, "formation_energy_eV_per_atom": -1.165, "structure_is_from": "the Materials Project"}], "energy_above_that_mixture_meV_per_atom": -29}, "measured": ["Measured at an unlisted temperature, in space group P1: a = 6.473 Å, b = 6.473 Å, c = 12.147 Å, α = 99.39°, β = 101.23° and γ = 104.04° (Zhurnal Strukturnoi Khimii 18, 1069, 1977; COD 1530127). The relaxed volume is 0.8% smaller. The relaxed crystal is more symmetric than the measured one: its cell's shape differs by strains of up to 0.2%, and its atoms are displaced by up to 0.11 Å.", "Measured on RbSbS2 (P1): volume 29.52 Å³/atom (diffraction)."], "notes_on_the_results": {"notes": ["DFT reaches this structure both by itself and after a learned potential has taken the relaxation's first steps. No distortion of lower symmetry was looked for, except any that an order of spins or orbitals brings, so the crystal may be unstable against one.", "The crystal's relaxation began in space group P1 with 16 atoms in the primitive cell, and ended within 0.03 Å of the higher symmetry of space group P-1.", "Through its 4 S, each Sb shares edges with 2 Sb. That count leaves out Rb.", "Only estimates put some other structures of this formula higher, so one may still be lower. They rest partly on a stored DFT result in the DFT code's r²SCAN, shifted by a fit to the scale of the DFT code's r²SCAN+rVV10, and partly on a structure that a learned potential relaxed, and DFT didn't. The nearest are in space groups C2/c and P2_1/c, and are estimated to lie about 15 and 30 meV per atom higher.", "The relaxed crystal is itself among the listed phases, one from the Materials Project, and the Materials Project or the COD lists a sample in its space group.", "No moments survive from a start with parallel spins.", "The band gap is indirect, from the zone-boundary point k = (0.5, 0, 0) to a point near k = (0.14, −0.48, 0.26). The least direct gap lies at the zone-boundary point k = (0.5, 0, 0). Here k is in the reciprocal axes of the conventional cell."]}, "run_times": {"relaxation_and_ground_state": ["r²SCAN+rVV10 single point, 2 runs (16 atoms, 24 k-points, spin-polarised): 17 s each on 16 vCPUs (AMD EPYC).", "r²SCAN+rVV10 single point (16 atoms, 18 k-points): 16 s on 4 vCPUs (AMD EPYC).", "r²SCAN+rVV10 relaxation, 3 runs (16 atoms): from 15 s (18 k-points, 6 steps) to 25 s (100 k-points, 2 steps) on 16 vCPUs (AMD EPYC), summing to 62 s.", "r²SCAN+rVV10 single point with band energies, 3 runs (16 atoms, 24 k-points): from 14 s (bands at 15 k-points) to 35 s (bands at 109 k-points) on 16 vCPUs (AMD EPYC), summing to 71 s.", "r²SCAN+rVV10+SOC single point with band energies (16 atoms, 18 k-points, bands at 15 k-points): 53 s on 16 vCPUs (AMD EPYC).", "Together these used 60 vCPU-minutes."]}}